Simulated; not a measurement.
{"formula": "MgZnAl2", "space_group": "I4/mmm", "property": "relaxed structure and formation energy", "method": {"name": "r²SCAN", "program": "dft", "known_error": "On alloys and other crystals with few anions or none in our tests, it missed measured formation enthalpies by 0.05 eV per atom and volumes by 1.5% on average. Its competing phases and elements may have used any of our builds. Put on one zero, their energies agreed within 0.13 meV per atom in nine of ten, but about one magnetic run in fifty ended in another state."}, "notes": ["A learned potential took the relaxation's first steps, and DFT finished it. No distortion of lower symmetry was looked for, except any that an order of spins or orbitals brings, so the crystal may be unstable against one.", "The hull is built from a list of measured and predicted phases of these elements, in the same method. Most of those were relaxed by a learned potential and then loosely by DFT, which in a few left the potential's cell as it was.", "The states at the Fermi level are averaged over about 0.1 eV.", "The formation energy is relative to hcp Mg, hcp Zn and fcc Al.", "Our list of phases has no other structure of this formula, so none was compared."], "values": {"formation_energy_eV_per_atom": 0.027, "energy_above_hull_meV_per_atom": 93, "cohesive_energy_eV_per_atom": 2.56, "band_gap_eV": 0.0, "states_at_fermi_level_per_eV_per_atom": 0.34, "unenhanced_sommerfeld_coefficient_mJ_per_K2_per_mol_of_atoms": 0.8, "density_g_per_cm3": 3.5, "volume_Å3_per_atom": 17.03, "magnetic_order": "none", "dimensions_of_bonding": 3, "is_polar": false, "nearest_neighbours_Å": {"Al–Al": 2.84, "Mg–Zn": 2.84}, "neighbours": {"Mg": "4 Zn at 2.84 Å and 8 Al at 2.91 Å [cuboctahedron]", "Zn": "4 Mg at 2.84 Å and 8 Al at 2.91 Å [cuboctahedron]", "Al": "4 Al at 2.84 Å, 4 Mg at 2.91 Å and 4 Zn at 2.91 Å [cuboctahedron]"}, "lowest_mixture_of_other_formulas": [{"formula": "MgAl2", "space_group": "P6_3/mmc", "share_of_atoms": 0.375, "formation_energy_eV_per_atom": -0.012, "structure_is_from": "the Materials Project"}, {"formula": "MgZn2", "space_group": "P6_3/mmc", "share_of_atoms": 0.375, "formation_energy_eV_per_atom": -0.165, "structure_is_from": "the Materials Project"}, {"formula": "Al", "share_of_atoms": 0.25}], "energy_above_that_mixture_meV_per_atom": 93}, "structure": {"cell": {"a": 4.022, "c": 8.423}, "sites": [["Mg", "2a", 0, 0, 0], ["Zn", "2b", 0, 0, 0.5], ["Al", "4d", 0, 0.5, 0.25]], "relaxed_in": "r²SCAN", "before_relaxation": {"source": "a calculated one from the Alexandria database", "space_group": "I4/mmm", "cell": {"a": 4.073, "c": 8.451}, "sites": [["Mg", "2a", 0, 0, 0], ["Zn", "2b", 0, 0, 0.5], ["Al", "4d", 0, 0.5, 0.25]]}}, "notes_on_the_results": {"notes": ["No moments survive from a start with parallel spins."]}, "run_times": {"relaxation_and_ground_state": ["The learned potential PET-MAD, first guess at the structure, which DFT may not use (4 atoms): 10 s on 4 vCPUs (AMD EPYC).", "r²SCAN single point, 3 runs (4 atoms): from 5 s (128 k-points, spin-polarised) to 6 s (432 k-points, spin-polarised, light settings) on 4 vCPUs (Intel Xeon), summing to 16 s.", "r²SCAN relaxation (4 atoms, 600 k-points, 7 steps): 13 s on 4 vCPUs (Intel Xeon).", "r²SCAN relaxation (4 atoms, 3,200 k-points, 5 steps): 7 s on 16 vCPUs (Intel Xeon).", "r²SCAN single point with band energies (4 atoms, 600 k-points, bands at 278 k-points): 12 s on 4 vCPUs (Intel Xeon).", "Together these used 5.3 vCPU-minutes."]}}